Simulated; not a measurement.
{"formula": "Ba4Cu6F19", "space_group": "I23", "property": "plasma frequency and Fermi velocity", "method": {"name": "r²SCAN+U (U = 3 eV on Cu)", "program": "The DFT code and BoltzTraP2 26.3.1", "known_error": "In our tests on 28 metals, its plasma frequencies missed the measured ones by 13% in the median and were mostly too high, most of all in the magnets Fe and FeSn, at 1.7 and 2.6 times the measured."}, "notes": ["BoltzTraP2 interpolated the bands from 533 irreducible k-points. The sums over the Fermi surface are at 300 K, without spin–orbit coupling. The plasma frequency is Drude's, unscreened. All electrons are taken to have one mean free path λ, which isn't calculated. Correlations that make electrons heavier are left out.", "These figures depend on the U, and this method can leave a real Mott insulator metallic.", "These are the figures of the magnetic order that is given, and can change much with that order.", "The remaining notes are on the crystal's structure and ground state.", "r²SCAN+U can choose the wrong magnetic order, or give one to a crystal that really has none."], "caution": "The crystal's structure or ground state is in some doubt; see the notes after the results.", "structure": {"cell": {"a": 9.406}, "sites": [["Ba", "8c", 0.1653, 0.1653, 0.1653], ["Cu", "12e", 0.1621, 0.5, 0], ["F", "2a", 0, 0, 0], ["F", "12d", 0.3394, 0, 0], ["F", "24f", 0.0386, 0.3002, 0.6731]], "relaxed_in": "r²SCAN+U (U = 3 eV on Cu)", "starting_structure": "a calculated one from the Alexandria database"}, "values": {"plasma_frequency_eV": 0.42, "rms_fermi_velocity_1e5_m_per_s": 0.63, "resistivity_times_mean_free_path_1e-16_ohm_m2": 188, "spin_polarisation_of_current_percent": -100}, "ground_state": {"method": "r²SCAN+U", "program": "dft", "energy_above_hull_meV_per_atom": 25, "magnetic_order": "ferromagnetic"}, "notes_on_the_results": {"notes": ["The mean plasma frequency is 0.00 eV for the majority spin and 0.42 eV for the minority spin, which add in squares. In these sums the two spins have 0.00 and 0.24 states per eV and atom. With one relaxation time, the current's spin polarisation is 100%, in favour of the minority spin.", "The remaining notes are on the crystal's structure and ground state.", "The lowest calculated mixture of competing phases rests on the fitted energy of Cu, with which that metal's compounds are usually off by 0.1 eV for each of its atoms, and seldom by over 0.3. Alloys and other metal-rich compounds of Cu are left out in r²SCAN+U, and one of them might lower the mixture.", "The ground state's Fermi level lies about 0.2 eV above a gap of about 2.2 eV, with 1 electron between them for every 29 atoms. A functional without exact exchange, or a high symmetry, can spread out a carrier that the real crystal traps.", "The crystal comes out as a metal with its U, which suits insulators: a U favours moments, and an order of charges or orbitals that would open a gap can be missed."]}, "run_times": {"this_property": ["r²SCAN+U single point with band energies, 14 runs (29 atoms, 256 k-points, spin-polarised): from 47 s (bands at 18 k-points) to 11 min (bands at 160 k-points) on 16 vCPUs, summing to 42 min.", "BoltzTraP2, band interpolation and Boltzmann transport, 5 runs (29 atoms, 6 bands): from 3 s (18 irreducible k-points) to 5 s (533 irreducible k-points) on 4 vCPUs (AMD EPYC), summing to 18 s.", "Together these used 11 vCPU-hours."]}}